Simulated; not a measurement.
{"formula": "Ba2NbWO6", "space_group": "Fm-3m", "property": "refractive index and optical absorption", "method": {"name": "r²SCAN+U by independent particles, moved to HSE06's gap, without excitons, local fields, phonons or spin–orbit coupling", "program": "dft", "known_error": "We have no test on magnets, and in our tests on 54 other crystals with direct gaps over 1.2 eV, it missed the refractive index measured below the gap by 3% on average."}, "notes": ["In a magnet one shift for all transitions is crude, and those within an ion's own shell, which colour many such crystals, are missing. Its magnetic order, with its orbitals, has less symmetry than the given structure, and so adds to any difference between polarisations. Domains, or warmth, would average that part out. If p, d or f levels of W form a band edge, spin–orbit coupling mixes them, which can brighten a weak or forbidden transition, though not one that parity forbids.", "Spin–orbit coupling, which is left out, may change the gap and this spectrum.", "The onsets share the error of HSE06's gap. In our one test on a magnet of a 4d or 5d metal HSE06's gap was about 2 eV wider than the measured one, and in 44 magnetic insulators of 3d metals it missed by 0.7 eV on average.", "The remaining notes are on the crystal's structure and ground state.", "The gap in r²SCAN+U may be too narrow, but a U on Mo or W can also open a gap in a crystal that is really a metal.", "The magnetic orders were compared without spin–orbit coupling, which is strong on W, and can change which is lowest.", "r²SCAN+U can choose the wrong magnetic order, or give one to a crystal that really has none."], "caution": "Some of these results are doubtful; see the notes after them.", "values": {"refractive_index_at_long_wavelengths": 2.82, "electronic_permittivity": 7.92, "refractive_index_at_589_nm": 1.32, "abbe_number": null, "onset_of_direct_absorption_at_1_per_μm_eV": 1.59, "onset_above_band_gap_eV": 1.24, "onset_of_direct_absorption_at_10_per_μm_eV": 1.67, "direct_absorption_at_589_nm_per_μm": 46, "efficiency_of_an_ideal_solar_cell_0.5_μm_thick_by_direct_absorption_percent": 2.3}, "structure": {"cell": {"a": 8.22}, "sites": [["Ba", "8c", 0.25, 0.25, 0.25], ["Nb", "4a", 0, 0, 0], ["W", "4b", 0.5, 0.5, 0.5], ["O", "24e", 0.2435, 0, 0]], "relaxed_in": "r²SCAN+U (U = 3 eV on W)", "starting_structure": "a calculated one from the Alexandria database"}, "ground_state": {"method": "r²SCAN+U", "program": "dft", "energy_above_hull_meV_per_atom": 30, "magnetic_order": "antiferromagnetic"}, "notes_on_the_results": {"notes": ["Every transition is moved down by 0.45 eV, which makes the least direct gap 0.96 eV, as in HSE06. The band gap in HSE06 is 0.35 eV, and without phonons nothing is absorbed between the two.", "The transition across r²SCAN+U's least direct gap is weak: its Kane energy 2|p|²/m is 0.04 eV, as a mean over polarisations. That is summed over the 2 transitions within about 0.03 eV of the lowest. The first transition at that point whose mean Kane energy is 1 eV or more lies 0.81 eV higher.", "Direct absorption that is under 1 per μm, but can still matter in a thick piece, begins at the least direct gap of 0.96 eV.", "The polarisations' onsets lie close together: their spread, from where one reaches 1 per μm to where all do, is 0.07 eV.", "Up to 8 eV, the mean ε₂, smoothed by 0.1 eV, has peaks of 22 at 1.8 eV and 6.7 at 5.0 eV.", "Light of 589 nm lies above the direct gap, so the index there is the real part of a complex one, which we haven't tested and which can change fast with the wavelength. The mean index doesn't rise from 656 nm to 486, where it is 2.35 and 1.16, so it has no Abbe number.", "Sunlight (AM1.5G) offers 67.8 mA/cm² above the band gap of 0.35 eV, of which a film 500 nm thick on a mirror, with no reflection at its front, absorbs 26.9 by direct transitions. With only the radiative loss of a perfect absorber with that gap, a film's efficiency would be 2.3%. With so indirect a gap a real film also absorbs with a phonon's help, as silicon does, and could be far more efficient.", "The order of its spins splits polarisations that the given structure makes alike, so the spread of the onsets is unsure, and the birefringence may owe something to that order.", "HSE06 can hold up moments and open a false gap in a compound of a 4d or 5d metal that is really a metal, as many ruthenates and molybdates are.", "The remaining notes are on the crystal's structure and ground state.", "The lowest calculated mixture of competing phases rests on the fitted energy of W, with which that metal's compounds are usually off by 0.1 eV for each of its atoms, and seldom by over 0.3. Alloys and other metal-rich compounds of W are left out in r²SCAN+U, and one of them might lower the mixture."]}, "run_times": {"this_property": ["HSE06 single point with band energies (20 atoms, 32 k-points, bands at 1 k-point, spin-polarised): 31 s on 16 vCPUs (AMD EPYC).", "PBEsol+U single point (20 atoms, 8 k-points, spin-polarised): 7 s on 4 vCPUs (AMD EPYC).", "HSE06 single point (20 atoms, 32 k-points, spin-polarised): 19 s on 16 vCPUs (AMD EPYC).", "r²SCAN+U single point with independent-particle optics (20 atoms, 150 k-points, 75-point k-mesh for the optics, 183 bands, k·p interpolation between the k-points, spin-polarised): 57 s on 16 vCPUs (AMD EPYC).", "r²SCAN+U single point with independent-particle optics (20 atoms, 150 k-points, 1 k-point for the optics, 66 empty bands, spin-polarised): 32 s on 16 vCPUs (AMD EPYC).", "Together these used 38 vCPU-minutes."]}}